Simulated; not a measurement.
{"subject": "A step of wet etching: the Ga–O bond of Ga(OH)₂(H₂O)–OSn(OH)₃, attacked in water by H₂O₂, keeping its O–O bond, with 3 further water molecules", "context": "The cluster is a free molecule that stands for one site of an oxide of In, Ga, Zn or Sn, such as IGZO or ITO, with no lattice to hold it. A metal starts with at most four neighbours here, fewer than it has in many solids, and so may react far more easily than its film. Its levels include its uptake of water, which is taken to be fast, so they aren't like for like with a nonmetal's. It can take up only the case's own few waters, which it shares with any second metal, so it may still have too few. The etchant is met in peroxide baths. Clusters and etchants are crossed systematically, so this needn't be a workable etch, and one step's rate isn't a film's etch rate.", "cluster_smiles": "[OH][Sn]([OH])([OH])[O:2][Ga:1]([OH])([OH])<-[OH2]", "etchant_smiles": "[OH:3]O", "numbered_atoms": "1 is the centre, 2 leaves it, and 3 or an atom like it attacks. Protons on N, O, S and halogens are free to move, so the names are of the starting forms.", "total_charge": 0, "method": {"search": "A learned potential (OrbMol-v2), with a correction for the solvent that we fitted to DFT, searched at random for the complexes, intermediates and saddles, with protons passing directly or by way of the other molecules. It kept only paths on which the named etchant breaks the named bond, though a water may bind the centre too, and which leave the cluster's other bonds whole. So an attack by another of the molecules, on another bond or on a capping group may be faster. It also left out structures with a further bridge to a metal, which can be much lower. Most of that search ran on a quicker network that we taught to copy the potential, which then refined the lowest. A second search tried more of the waters on each metal, and other ways of sharing them and their protons, at the minima and saddles of the likelier paths, and a third did so again at those that then seemed to decide the barrier. DFT converged those that seemed clearly lower, and ωB97M-V chose among them. B3LYP-D4 binds each of a metal's ligands about 10 kJ/mol more weakly than ωB97M-V. That, and its liking for H₃O⁺, were then allowed for in choosing those forms, the paths and the side wells. All structures are closed shells, so no path by way of radicals, or of the solid's own electrons and holes, was searched.", "structures_and_vibrations": "B3LYP-D4 in PySCF, in a C-PCM continuum of water with SMD's radii (but at least 2 Å for metals), then converged the lowest candidates, followed each saddle downhill to both its ends by relaxations in short steps, and gave the vibrations, by differences of its forces. Its basis is def2-SVP on H to F, and def2-TZVP on heavier atoms without the main groups' f functions, with diffuse functions on N, chalcogens and halogens. Every structure, vibration and energy here is from DFT or beyond. ", "energies": "Final energies are single points by PySCF, in the def2-TZVPD basis with density fitting, in SMD's continuum of water at 25 °C, with SMD18's radii for Br and I and at least 2 Å for each metal. Elements past Kr have def2's scalar-relativistic core potentials, and there is no other relativity, no spin–orbit coupling and no counterpoise correction. The second continuum is C-PCM, with 1.2 times the van der Waals radii (1.32 Å for H, and at least 2.4 Å for metals) and no surface tensions. The values in a vacuum are on the same structures. There most ions with two or more negative charges don't bind their last electrons, which only the basis holds in. CCSD(T) is a composite estimate of its basis limit in a vacuum, with ωB97M-V's solvation energy added: Hartree–Fock in quadruple zeta, MP2's correlation extrapolated from triple and quadruple zeta (both by PySCF), and Psi4's DLPNO-CCSD(T) less its local MP2 in triple zeta, with its normal cut-offs, but for a tight one on pairs and looser ones on triples. The bases are jun-cc-pV(n+d)Z for H, B to F and Al to Cl, cc-pwCVnZ for the d block, and aug-cc-pwCVnZ less its highest diffuse shell for the heavier p block, with core potentials from Cu on. The d block's outer cores and the heavier p block's d shells are correlated, and other cores are frozen. On 14 small reactions of ours, the local approximation was 0.014 eV (0.6% of their mean size) from canonical CCSD(T) on average, and at most 0.04 eV (3%), and bound every complex a little too weakly.", "charges_and_bond_orders": "Charges, Wiberg's bond orders (both in intrinsic atomic orbitals) and frontier levels are ωB97M-V's in SMD. Atoms are numbered by their lines in that point's own structure, and angles are in degrees.", "free_energies": "A free energy adds to each method's energy the zero-point and thermal terms of a rigid rotor and harmonic oscillator, with Grimme's free-rotor entropy for soft modes, at 1 mol/L. Each state is the lowest arrangement that was found for it, with no symmetry number or entropy of conformers, so values are for one bond. Changes of conformer and of hydrogen bonds, the moves of protons away from an intermediate's centre or within the reactants' and products' complexes, and a metal's uptake of water are all taken to be fast.", "barriers_and_rates": "The barrier is the largest rise in free energy along the path, from the separate reactants, their complex, or any intermediate that is reached before that rise's top. B3LYP-D4, with estimated thermal terms, judges which minima off the path are so reached. But where such a minimum seemed deep enough to raise the barrier, and its way in lay within about 30 kJ/mol of that top, ωB97M-V at 25 °C settles it for all methods. Every method's barrier is along the path that is lowest by ωB97M-V, which needn't be its own lowest. Rates are Eyring's, with no tunnelling or recrossing. The continuum is that of pure water at 25 °C at every temperature, which is a rough stand-in for a hot or concentrated bath, and its own entropy is counted in the energy. Bringing molecules together costs a gas's entropy here, so a barrier from the separate reactants probably grows too fast with temperature, by roughly 15 kJ/mol in 100 K, and these rates give no reliable activation energy."}, "known_errors": "These calculations missed their check against measurements, in every method. On 31 measured rates of molecules in water, ωB97M-V's barriers are 13 kJ/mol (17%) off on average, which is over a hundredfold in rate. It orders 49 of 53 clearly different pairs of molecules' rates rightly, but its differences are about as far off as the measured ones are large. Against 19 etch rates of Si, Ge and their compounds, each taken as one site's barrier, it's 27 kJ/mol (30%) off, and orders only 16 of 21 clear pairs rightly, so it doesn't predict selectivities. Its 22 activation energies are 30 kJ/mol (51%) too low on average. No molecule tested an oxidation, fluoride's attack on Si, or any bond of Si or Ge but Si–O, and nothing tested HfO₂, ZrO₂, a low-k film or any III–V compound but AlN. For metals, ωB97M-V's barriers are 15 kJ/mol (29%) too low on average for eight exchanges on dissolved Al and Ga. Against nine etch rates of metals' oxides they are 44 (54%) too low, and order only 8 of 14 clear pairs rightly. In our own tests, three new searches in place of the one, with an earlier and less thorough way of following them up, moved 102 barriers by 4 kJ/mol (6%) on average, 13 of them by over 10, and by at most 26. Converging and vibrating the structures again in a triple-zeta basis on every atom moved 21 smaller cases' barriers by 1.2 kJ/mol (1.4%) on average, and by at most 4. The forces leave out the grid's response. Adding it, on a finer grid, moved 34 structures' free energies by 0.3 kJ/mol on average (0.4% of a typical barrier), and by at most 3.", "separate_reactants": {"about": "The zero of every level is the cluster alone at 1 mol/L, and the etchant together with its waters at 1 mol/L, each in the continuum. Its metal has taken up no more water there, so the other levels include any that it then binds.", "cluster": {"centre": "Ga2", "centre's_charge": 1.39, "centre's_neighbours": [{"atoms": "Ga2–O5", "group": "O(Sn), which leaves", "length_ang": 1.844, "bond_order": 0.67, "charge": -1.02, "hydrogen_bonds_accepted": 0}, {"atoms": "Ga2–O1", "group": "OH", "length_ang": 1.831, "bond_order": 0.7, "charge": -0.94, "hydrogen_bonds_accepted": 0, "angle_from_the_leaving_atom": 111}, {"atoms": "Ga2–O3", "group": "OH", "length_ang": 1.832, "bond_order": 0.7, "charge": -0.94, "hydrogen_bonds_accepted": 0, "angle_from_the_leaving_atom": 116}, {"atoms": "Ga2–O4", "group": "OH₂", "length_ang": 2.006, "bond_order": 0.39, "charge": -0.7, "hydrogen_bonds_accepted": 0, "angle_from_the_leaving_atom": 103}], "highest_filled_eV": -10.922, "lowest_empty_eV": -0.224}, "etchant_with_its_waters": {"molecules": "H₂O₂ + 3 H₂O", "highest_filled_eV": -10.452}}, "mechanism": "binding first: the metal takes a new group, beside its waters or in place of one, and the bond breaks afterwards", "lowest_path_found": [{"point": "the reactants' complex", "molecules": "GaSnH₁₃O₁₀ + H₂O₂", "free_energy_at_25_C_kJ_per_mol": {"ωB97M-V": -66.5, "PBE0-D3(BJ)": -53.5, "r²SCAN-D4": -80.4, "LC-ωPBE-D3(BJ)": -58.7, "ωB97M-V in C-PCM": -77.9}, "energy_without_thermal_terms_by_ωB97M-V_kJ_per_mol": -147.9, "centre": "Ga6", "centre's_charge": 1.35, "centre's_neighbours": [{"atoms": "Ga6–O5", "group": "OH(Sn), which leaves", "length_ang": 1.92, "bond_order": 0.49, "charge": -0.84, "hydrogen_bonds_accepted": 0}, {"atoms": "Ga6–O3", "group": "OH₂", "length_ang": 2.076, "bond_order": 0.35, "charge": -0.72, "hydrogen_bonds_accepted": 0, "angle_from_the_leaving_atom": 88}, {"atoms": "Ga6–O7", "group": "OH", "length_ang": 1.837, "bond_order": 0.72, "charge": -0.93, "hydrogen_bonds_accepted": 0, "angle_from_the_leaving_atom": 123}, {"atoms": "Ga6–O8", "group": "OH₂", "length_ang": 2.1, "bond_order": 0.34, "charge": -0.7, "hydrogen_bonds_accepted": 0, "angle_from_the_leaving_atom": 87}, {"atoms": "Ga6–O14", "group": "OH", "length_ang": 1.869, "bond_order": 0.6, "charge": -0.88, "hydrogen_bonds_accepted": 1, "angle_from_the_leaving_atom": 110}]}, {"point": "saddle 1", "what": "Between the two ends of its descents, Ga6–O10 forms and H20 moves from O10 to O9.", "unstable_mode_per_cm": "360i", "that_mode_mostly_changes": ["O10–H20", "O9–H20"], "free_energy_at_25_C_kJ_per_mol": {"ωB97M-V": -41.3, "PBE0-D3(BJ)": -33.4, "r²SCAN-D4": -64.4, "LC-ωPBE-D3(BJ)": -36.8, "ωB97M-V in C-PCM": -54.5}, "energy_without_thermal_terms_by_ωB97M-V_kJ_per_mol": -108.0, "centre": "Ga6", "centre's_charge": 1.33, "centre's_neighbours": [{"atoms": "Ga6–O5", "group": "OH(Sn), which leaves", "length_ang": 1.941, "bond_order": 0.47, "charge": -0.83, "hydrogen_bonds_accepted": 0}, {"atoms": "Ga6–O7", "group": "OH", "length_ang": 1.85, "bond_order": 0.71, "charge": -0.93, "hydrogen_bonds_accepted": 0, "angle_from_the_leaving_atom": 132}, {"atoms": "Ga6–O8", "group": "OH₂", "length_ang": 1.991, "bond_order": 0.4, "charge": -0.72, "hydrogen_bonds_accepted": 0, "angle_from_the_leaving_atom": 107}, {"atoms": "Ga6–O10", "group": "O(O)", "length_ang": 2.121, "bond_order": 0.35, "charge": -0.46, "hydrogen_bonds_accepted": 1, "angle_from_the_leaving_atom": 81}, {"atoms": "Ga6–O12", "group": "OH", "length_ang": 1.9, "bond_order": 0.57, "charge": -0.89, "hydrogen_bonds_accepted": 1, "angle_from_the_leaving_atom": 90}], "other_changing_bonds": [{"atoms": "O9–H20", "length_ang": 1.16, "bond_order": 0.47}, {"atoms": "O10–H20", "length_ang": 1.261, "bond_order": 0.36}]}, {"point": "intermediate 1", "what": "an intermediate with the bond whole, and a new group other than water on the metal", "molecules": "GaSnH₁₁O₁₀ + 2 H₂O", "free_energy_at_25_C_kJ_per_mol": {"ωB97M-V": -59.7, "PBE0-D3(BJ)": -52.4, "r²SCAN-D4": -73.9, "LC-ωPBE-D3(BJ)": -53.5, "ωB97M-V in C-PCM": -70.9}, "energy_without_thermal_terms_by_ωB97M-V_kJ_per_mol": -136.7, "centre": "Ga6", "centre's_charge": 1.38, "centre's_neighbours": [{"atoms": "Ga6–O5", "group": "OH(Sn), which leaves", "length_ang": 1.915, "bond_order": 0.49, "charge": -0.83, "hydrogen_bonds_accepted": 0}, {"atoms": "Ga6–O7", "group": "OH", "length_ang": 1.827, "bond_order": 0.73, "charge": -0.92, "hydrogen_bonds_accepted": 0, "angle_from_the_leaving_atom": 112}, {"atoms": "Ga6–O8", "group": "OH", "length_ang": 1.845, "bond_order": 0.66, "charge": -0.88, "hydrogen_bonds_accepted": 1, "angle_from_the_leaving_atom": 104}, {"atoms": "Ga6–O10", "group": "O(O)", "length_ang": 1.899, "bond_order": 0.53, "charge": -0.54, "hydrogen_bonds_accepted": 1, "angle_from_the_leaving_atom": 99}]}, {"point": "saddle 2", "what": "Between the two ends of its descents, Ga6–O5 breaks.", "unstable_mode_per_cm": "62i", "that_mode_mostly_changes": ["O5–Ga6"], "free_energy_at_25_C_kJ_per_mol": {"ωB97M-V": -21.8, "PBE0-D3(BJ)": -9.6, "r²SCAN-D4": -38.9, "LC-ωPBE-D3(BJ)": -13.6, "ωB97M-V in C-PCM": -23.9}, "energy_without_thermal_terms_by_ωB97M-V_kJ_per_mol": -98.4, "centre": "Ga6", "centre's_charge": 1.34, "centre's_neighbours": [{"atoms": "Ga6–O5", "group": "OH(Sn), which leaves", "length_ang": 2.515, "bond_order": 0.18, "charge": -0.84, "hydrogen_bonds_accepted": 1}, {"atoms": "Ga6–O7", "group": "OH", "length_ang": 1.862, "bond_order": 0.67, "charge": -0.95, "hydrogen_bonds_accepted": 0, "angle_from_the_leaving_atom": 167}, {"atoms": "Ga6–O8", "group": "OH", "length_ang": 1.835, "bond_order": 0.71, "charge": -0.93, "hydrogen_bonds_accepted": 0, "angle_from_the_leaving_atom": 85}, {"atoms": "Ga6–O10", "group": "O(O)", "length_ang": 1.925, "bond_order": 0.51, "charge": -0.52, "hydrogen_bonds_accepted": 1, "angle_from_the_leaving_atom": 74}, {"atoms": "Ga6–O12", "group": "OH₂", "length_ang": 1.946, "bond_order": 0.45, "charge": -0.71, "hydrogen_bonds_accepted": 0, "angle_from_the_leaving_atom": 79}]}, {"point": "the products' complex", "molecules": "SnH₉O₆⁺ + GaH₄O₅⁻ + H₂O", "free_energy_at_25_C_kJ_per_mol": {"ωB97M-V": -41.4, "PBE0-D3(BJ)": -36.4, "r²SCAN-D4": -59.0, "LC-ωPBE-D3(BJ)": -38.8, "ωB97M-V in C-PCM": -48.5}, "energy_without_thermal_terms_by_ωB97M-V_kJ_per_mol": -108.8, "centre": "Ga6", "centre's_charge": 1.36, "centre's_neighbours": [{"atoms": "Ga6–O5", "group": "OH₂(Sn), which leaves", "length_ang": 3.757, "bond_order": 0, "charge": -0.74, "hydrogen_bonds_accepted": 0}, {"atoms": "Ga6–O7", "group": "OH", "length_ang": 1.857, "bond_order": 0.63, "charge": -0.89, "hydrogen_bonds_accepted": 1}, {"atoms": "Ga6–O8", "group": "OH", "length_ang": 1.842, "bond_order": 0.71, "charge": -0.93, "hydrogen_bonds_accepted": 0}, {"atoms": "Ga6–O9", "group": "OH", "length_ang": 1.874, "bond_order": 0.58, "charge": -0.85, "hydrogen_bonds_accepted": 1}, {"atoms": "Ga6–O10", "group": "O(O)", "length_ang": 1.904, "bond_order": 0.52, "charge": -0.54, "hydrogen_bonds_accepted": 1}]}], "barrier": {"at_25_C_kJ_per_mol": {"ωB97M-V": 44.7, "PBE0-D3(BJ)": 43.9, "r²SCAN-D4": 41.5, "LC-ωPBE-D3(BJ)": 45.1, "ωB97M-V in C-PCM": 54.0}, "range_over_the_methods_kJ_per_mol": 12.5, "that_range_as_percent_of_ωB97M-V's_barrier": 28, "by_ωB97M-V_it_runs": "from the reactants' complex to saddle 2", "its_parts_by_ωB97M-V_kJ_per_mol": {"energy_in_a_vacuum": 74.9, "the_continuum": -25.4, "zero_point_energy": -4.2, "thermal_enthalpy": -0.4, "minus_T_times_entropy": -0.1}, "the_same_rise_by_the_structures'_B3LYP-D4_kJ_per_mol": 42.9}, "rates": [{"celsius": 25, "barrier_by_ωB97M-V_kJ_per_mol": 44.7, "log10_of_the_rate_per_second_with_1_mol_per_L_of_etchant": {"ωB97M-V": 5.0, "PBE0-D3(BJ)": 5.1, "r²SCAN-D4": 5.5, "LC-ωPBE-D3(BJ)": 4.9, "ωB97M-V in C-PCM": 3.3}}, {"celsius": 80, "barrier_by_ωB97M-V_kJ_per_mol": 44.9, "log10_of_the_rate_per_second_with_1_mol_per_L_of_etchant": {"ωB97M-V": 6.2, "PBE0-D3(BJ)": 6.4, "r²SCAN-D4": 6.7, "LC-ωPBE-D3(BJ)": 6.2, "ωB97M-V in C-PCM": 4.9}}], "another_path": {"mechanism": "direct: no adduct of the new group was found to lie on the path", "points": ["the reactants' complex", {"point": "saddle 3", "what": "Between the two ends of its descents, Ga6–O10 forms, Ga6–O5 breaks and H27 moves from O10 to O13.", "unstable_mode_per_cm": "554i", "that_mode_mostly_changes": ["O13–H27", "O10–H27"], "free_energy_at_25_C_kJ_per_mol": {"ωB97M-V": -15.8, "PBE0-D3(BJ)": -7.7, "r²SCAN-D4": -39.2, "LC-ωPBE-D3(BJ)": -11.3, "ωB97M-V in C-PCM": -17.9}, "energy_without_thermal_terms_by_ωB97M-V_kJ_per_mol": -81.3, "centre": "Ga6", "centre's_charge": 1.31, "centre's_neighbours": [{"atoms": "Ga6–O5", "group": "OH(Sn), which leaves", "length_ang": 2.259, "bond_order": 0.27, "charge": -0.83, "hydrogen_bonds_accepted": 1}, {"atoms": "Ga6–O7", "group": "OH", "length_ang": 1.847, "bond_order": 0.69, "charge": -0.94, "hydrogen_bonds_accepted": 0, "angle_from_the_leaving_atom": 89}, {"atoms": "Ga6–O8", "group": "OH", "length_ang": 1.894, "bond_order": 0.56, "charge": -0.83, "hydrogen_bonds_accepted": 1, "angle_from_the_leaving_atom": 84}, {"atoms": "Ga6–O10", "group": "OH(O)", "length_ang": 2.028, "bond_order": 0.38, "charge": -0.43, "hydrogen_bonds_accepted": 0, "angle_from_the_leaving_atom": 75}, {"atoms": "Ga6–O12", "group": "OH", "length_ang": 1.882, "bond_order": 0.64, "charge": -0.96, "hydrogen_bonds_accepted": 0, "angle_from_the_leaving_atom": 166}], "other_changing_bonds": [{"atoms": "O10–H27", "length_ang": 1.188, "bond_order": 0.43}, {"atoms": "O13–H27", "length_ang": 1.231, "bond_order": 0.4}]}, "the products' complex"], "barrier_at_25_C_kJ_per_mol": {"ωB97M-V": 50.7, "PBE0-D3(BJ)": 45.8, "r²SCAN-D4": 41.2, "LC-ωPBE-D3(BJ)": 47.4, "ωB97M-V in C-PCM": 60.0}}, "other_minima": [{"point": "intermediate 2", "what": "an intermediate with the bond whole, and a new group other than water on the metal", "molecules": "GaSnH₁₃O₁₁ + H₂O", "free_energy_at_25_C_kJ_per_mol": {"ωB97M-V": -63.8, "PBE0-D3(BJ)": -52.6, "r²SCAN-D4": -79.3, "LC-ωPBE-D3(BJ)": -57.5, "ωB97M-V in C-PCM": -76.9}, "energy_without_thermal_terms_by_ωB97M-V_kJ_per_mol": -139.4, "centre": "Ga6", "centre's_charge": 1.35, "centre's_neighbours": [{"atoms": "Ga6–O5", "group": "OH(Sn), which leaves", "length_ang": 1.908, "bond_order": 0.51, "charge": -0.83, "hydrogen_bonds_accepted": 0}, {"atoms": "Ga6–O7", "group": "OH", "length_ang": 1.829, "bond_order": 0.73, "charge": -0.92, "hydrogen_bonds_accepted": 0, "angle_from_the_leaving_atom": 121}, {"atoms": "Ga6–O8", "group": "OH₂", "length_ang": 2.024, "bond_order": 0.39, "charge": -0.7, "hydrogen_bonds_accepted": 0, "angle_from_the_leaving_atom": 94}, {"atoms": "Ga6–O10", "group": "OH(O)", "length_ang": 2.197, "bond_order": 0.28, "charge": -0.38, "hydrogen_bonds_accepted": 0, "angle_from_the_leaving_atom": 84}, {"atoms": "Ga6–O12", "group": "OH", "length_ang": 1.874, "bond_order": 0.57, "charge": -0.85, "hydrogen_bonds_accepted": 2, "angle_from_the_leaving_atom": 109}]}], "ways_into_side_wells": [{"from": "the reactants' complex", "to": "intermediate 2", "point": "saddle 4", "what": "Between the two ends of its descents, Ga6–O10 forms.", "unstable_mode_per_cm": "66i", "that_mode_mostly_changes": ["Ga6–O10"], "free_energy_at_25_C_kJ_per_mol": {"ωB97M-V": -53.4, "PBE0-D3(BJ)": -45.6, "r²SCAN-D4": -66.9, "LC-ωPBE-D3(BJ)": -49.9, "ωB97M-V in C-PCM": -64.7}, "energy_without_thermal_terms_by_ωB97M-V_kJ_per_mol": -123.7, "centre": "Ga6", "centre's_charge": 1.4, "centre's_neighbours": [{"atoms": "Ga6–O5", "group": "OH(Sn), which leaves", "length_ang": 1.88, "bond_order": 0.53, "charge": -0.83, "hydrogen_bonds_accepted": 0}, {"atoms": "Ga6–O7", "group": "OH", "length_ang": 1.839, "bond_order": 0.65, "charge": -0.87, "hydrogen_bonds_accepted": 1, "angle_from_the_leaving_atom": 108}, {"atoms": "Ga6–O8", "group": "OH", "length_ang": 1.829, "bond_order": 0.7, "charge": -0.88, "hydrogen_bonds_accepted": 1, "angle_from_the_leaving_atom": 114}, {"atoms": "Ga6–O10", "group": "OH(O)", "length_ang": 2.96, "bond_order": 0.07, "charge": -0.44, "hydrogen_bonds_accepted": 0, "angle_from_the_leaving_atom": 82}, {"atoms": "Ga6–O12", "group": "OH₂", "length_ang": 1.942, "bond_order": 0.46, "charge": -0.7, "hydrogen_bonds_accepted": 0, "angle_from_the_leaving_atom": 97}]}], "net_reaction": {"about": "That bond's reaction with the neutral reagent, between separate molecules in the continuum with no explicit water, each at 1 mol/L but for water, which is pure. Against eight measured equilibria, ωB97M-V's net reactions are 28 kJ/mol (109%) too favourable for the four in which HF replaces a borate's OH, and 6 (47%) off on average for the rest.", "smiles": "OO + [OH][Ga]([OH])(<-[OH2])[O][Sn]([OH])([OH])[OH] >> O[O][Ga]([OH])([OH])<-[OH2] + [OH][Sn]([OH])([OH])[OH]", "free_energy_at_25_C_kJ_per_mol": {"ωB97M-V": 8.4, "PBE0-D3(BJ)": 12.7, "r²SCAN-D4": 10.0, "LC-ωPBE-D3(BJ)": 11.8, "CCSD(T)": 8.8, "ωB97M-V in C-PCM": 14.3}, "energy_without_thermal_terms_by_ωB97M-V_kJ_per_mol": 30.5}, "other_saddles_or_held_points": {"about": "These are the structures' own B3LYP-D4 energies, with no thermal terms, above the reactants' complex. None is on the paths above.", "list": [{"between": ["intermediate 1", "an intermediate with the bond whole, and a new group other than water on the metal"], "is_a_saddle": true, "energy_kJ_per_mol": 49.8, "changing_bonds_ang": ["O–H 1.28", "O–H 1.37", "O–H 1.10", "O–H 1.16"]}, {"between": ["the reactants' complex", "an intermediate with the bond whole, and a new group other than water on the metal"], "is_a_saddle": true, "energy_kJ_per_mol": 55.1, "changing_bonds_ang": ["Ga–O 2.62"]}, {"between": ["intermediate 1", "an intermediate with the bond whole, and a new group other than water on the metal"], "is_a_saddle": true, "energy_kJ_per_mol": 55.7, "changing_bonds_ang": ["O–H 1.62", "O–H 1.46", "O–H 1.05", "O–H 1.13", "O–H 1.31"]}]}, "starts_in_the_search": 10559, "series": ["Ga(OH)₂(H₂O) bound to a metal through O, in which what changes is the group that leaves", "Ga(OH)₂(H₂O)–OSn(OH)₃ with each etchant"], "structures_ang": {"the separate cluster": ["O -2.381 1.336 1.273", "Ga -0.571 1.055 1.256", "O 0.352 1.972 2.545", "O -0.323 -0.885 1.705", "O 0.093 1.187 -0.459", "Sn 0.499 -0.240 -1.719", "O -0.702 -0.440 -3.279", "O 2.225 -0.021 -2.659", "O 0.503 -1.881 -0.553", "H -2.714 1.474 2.173", "H 1.310 1.914 2.405", "H 0.316 -1.042 2.421", "H -0.012 -1.418 0.903", "H -1.635 -0.501 -3.011", "H 2.954 0.146 -2.037", "H 0.086 -2.656 -0.966"], "the reactants' complex": ["O 1.617 -3.149 -0.172", "Sn 0.473 -1.566 -0.754", "O -3.025 -0.381 0.227", "O 0.031 -2.170 -2.647", "O -0.634 0.281 -1.025", "Ga -1.689 1.207 0.285", "O -3.031 2.376 -0.166", "O -0.211 2.698 0.238", "O 0.801 -0.880 1.338", "O 2.594 1.202 1.391", "O 2.306 1.763 0.098", "O -1.329 -2.292 -0.075", "O 2.070 -0.365 -1.293", "O -1.153 0.695 2.001", "H 1.663 -3.799 -0.891", "H -3.625 -0.352 -0.535", "H 0.699 -1.836 -3.266", "H 0.730 2.361 0.224", "H -0.263 3.341 0.964", "H 1.582 -0.282 1.410", "H 0.029 -0.314 1.685", "H -0.131 0.887 -1.591", "H -2.686 3.267 -0.322", "H -2.451 -1.218 0.115", "H -1.214 -2.853 0.707", "H 2.895 -0.875 -1.296", "H 2.231 0.923 -0.497", "H 3.567 1.138 1.396", "H -1.849 0.194 2.452"], "saddle 1": ["O 2.307 -2.280 -1.808", "Sn 0.738 -1.502 -0.797", "O -0.170 -3.305 -0.668", "O -0.426 -1.057 -2.610", "O -0.910 -0.678 0.332", "Ga -0.973 1.027 1.257", "O -1.914 1.585 2.748", "O 0.621 2.064 0.663", "O 1.622 -1.556 1.133", "O 0.422 0.031 2.507", "O 1.427 0.951 2.998", "O -2.134 1.722 -0.077", "O 1.510 0.391 -1.026", "O -1.543 1.247 -2.570", "H 2.222 -3.244 -1.877", "H -0.942 -3.264 -0.082", "H -1.103 -1.724 -2.813", "H -0.891 -0.137 -2.604", "H 1.059 1.226 3.856", "H 1.095 -0.800 1.837", "H 2.573 -1.358 1.127", "H -1.741 -0.818 -0.149", "H -1.488 1.270 3.558", "H 1.043 1.467 -0.069", "H -2.467 2.605 0.138", "H 1.478 0.695 -1.946", "H 1.248 2.044 1.416", "H -1.760 1.483 -1.609", "H -0.904 1.914 -2.865"], "intermediate 1": ["O 0.931 -1.686 1.790", "Sn -0.617 -0.925 0.708", "O -1.375 -2.654 -0.059", "O 0.777 -0.854 -1.009", "O 0.170 1.004 1.158", "Ga 1.781 1.900 0.640", "O 2.471 2.902 2.003", "O 1.292 2.858 -0.858", "O -1.955 0.230 -0.592", "O 2.800 0.390 0.101", "O 3.187 -0.343 1.303", "O -3.455 -1.744 -1.536", "O -2.045 -0.695 2.109", "O -0.223 1.257 -2.335", "H 1.020 -2.642 1.648", "H -0.728 -3.091 -0.635", "H 1.662 -0.494 -0.682", "H 0.481 -0.199 -1.696", "H 2.031 3.331 -1.270", "H -2.624 -0.378 -1.028", "H -1.465 0.707 -1.318", "H -0.446 1.535 1.687", "H 2.830 2.340 2.706", "H -2.795 -2.280 -1.023", "H -4.301 -1.868 -1.078", "H -1.801 -1.164 2.923", "H 2.372 -0.895 1.499", "H -0.327 1.511 -3.264", "H 0.354 1.946 -1.892"], "saddle 2": ["O 1.634 3.004 0.009", "Sn 1.424 0.993 -0.026", "O 3.330 0.447 0.388", "O 1.183 1.083 2.185", "O 0.658 -0.927 0.051", "Ga -1.278 -1.792 -1.302", "O -2.727 -2.027 -2.447", "O -0.688 -3.452 -0.789", "O -1.347 1.236 2.846", "O -2.052 -0.658 0.047", "O -1.585 -1.071 1.362", "O -0.212 -0.945 -2.693", "O -0.716 1.544 -0.109", "O 1.442 0.819 -2.080", "H 2.523 3.234 0.325", "H 3.819 0.273 -0.432", "H 0.225 1.174 2.501", "H -3.497 -2.371 -1.972", "H -0.005 -3.412 -0.104", "H -1.612 0.398 2.396", "H -1.553 1.108 3.785", "H 1.542 0.301 2.638", "H -0.600 -1.091 1.201", "H -0.737 -0.681 -3.466", "H 1.381 -1.566 0.147", "H -1.340 0.740 -0.068", "H -0.989 2.145 0.605", "H 0.470 -0.175 -2.473", "H 1.307 1.671 -2.526"], "the products' complex": ["O -1.049 -1.791 -0.718", "Sn -0.124 -1.591 1.067", "O 0.491 -1.091 2.919", "O 0.461 -3.528 1.053", "O 1.679 -0.851 0.142", "Ga 0.268 1.829 -2.080", "O 1.014 3.037 -0.883", "O -0.096 2.430 -3.782", "O 1.450 0.377 -2.019", "O -1.403 1.308 -1.330", "O -1.945 0.236 -2.157", "O -2.137 -2.080 1.961", "O -0.906 0.405 1.051", "O 0.902 2.184 1.640", "H -0.775 -2.604 -1.171", "H 0.979 -1.824 3.327", "H 0.952 -3.756 1.858", "H 0.652 3.929 -0.990", "H 0.715 2.665 -4.257", "H 1.284 -0.266 -2.725", "H 1.572 -0.328 -0.772", "H -2.113 -2.373 2.889", "H -1.617 -0.578 -1.673", "H -2.643 -2.757 1.477", "H 2.211 -0.291 0.732", "H -0.229 1.085 1.379", "H -1.166 0.737 0.125", "H 0.608 2.906 2.215", "H 0.964 2.578 0.722"], "saddle 3": ["O 0.573 3.215 0.243", "Sn 0.472 1.205 0.205", "O 1.760 1.100 3.667", "O 2.326 0.964 1.025", "O 0.080 -0.842 0.149", "Ga -0.906 -1.965 -1.545", "O -0.570 -3.549 -0.656", "O 0.435 -1.145 -2.602", "O -0.419 1.272 2.230", "O -2.398 -0.869 -0.719", "O -2.531 -1.209 0.681", "O -1.959 -2.505 -3.009", "O -1.502 1.355 -0.481", "O 1.129 1.076 -1.838", "H 1.492 3.504 0.356", "H 2.195 1.061 2.775", "H 2.724 0.115 0.776", "H 0.813 -1.346 0.536", "H 0.198 -1.181 -3.541", "H -1.056 0.564 2.427", "H 0.309 1.219 2.929", "H 2.054 1.932 4.067", "H -1.588 -1.172 0.970", "H -2.805 -2.870 -2.712", "H -0.135 -3.425 0.199", "H -1.605 1.924 -1.260", "H -2.033 0.261 -0.673", "H 0.865 0.102 -2.241", "H 2.084 1.208 -1.956"], "intermediate 2": ["O 0.296 -2.572 -0.441", "Sn 1.334 -1.173 0.640", "O 1.178 -2.234 2.366", "O 1.428 0.019 -1.270", "O -0.627 -0.294 0.951", "Ga -1.407 1.301 0.249", "O -2.759 2.164 1.129", "O -2.700 0.315 -0.956", "O 1.957 0.579 1.537", "O 0.136 2.315 1.440", "O 0.692 3.423 0.704", "O -0.352 1.913 -1.173", "O 3.189 -1.766 0.040", "O -1.455 -1.593 -2.177", "H 0.913 -3.196 -0.854", "H 1.505 -1.714 3.116", "H 0.759 0.778 -1.335", "H 1.265 -0.547 -2.043", "H 0.473 3.143 -0.224", "H 0.935 1.648 1.518", "H 2.803 0.884 1.173", "H -1.289 -0.998 1.038", "H -2.410 2.726 1.836", "H -3.492 -0.029 -0.512", "H -0.851 2.094 -1.983", "H 3.555 -2.397 0.679", "H -2.262 -0.469 -1.441", "H -2.022 -2.324 -2.466", "H -0.793 -1.996 -1.540"], "saddle 4": ["O 2.016 -2.750 1.428", "Sn 1.259 -1.364 0.137", "O 2.422 -1.674 -1.504", "O -2.696 -1.721 -0.864", "O 0.196 0.198 -0.919", "Ga -1.047 1.516 -0.416", "O -1.410 1.303 1.374", "O -0.686 3.182 -1.079", "O -0.141 -0.916 1.830", "O 1.283 2.578 1.068", "O 1.799 3.343 -0.045", "O -2.590 0.758 -1.319", "O 2.361 0.207 0.870", "O -0.227 -2.575 -0.597", "H 2.686 -3.289 0.980", "H 3.214 -1.117 -1.462", "H -1.753 -2.055 -0.730", "H -0.670 -0.053 1.728", "H -0.808 3.227 -2.040", "H 1.727 1.675 0.965", "H -0.797 -1.621 1.956", "H 0.468 0.242 -1.850", "H -0.946 1.981 1.890", "H -3.159 -1.904 -0.032", "H -3.446 1.178 -1.133", "H 2.828 -0.047 1.681", "H 0.977 3.418 -0.599", "H -2.683 -0.267 -1.128", "H -0.178 -3.454 -0.189"]}, "run_times": ["search by a learned potential (OrbMol-v2) plus a model of solvation (29 atoms): 1,111 s on 32 vCPUs (AMD EPYC).", "convergence of saddles, with the descents to their ends, by B3LYP-D4 in C-PCM water, in PySCF, 10 runs (29 atoms): 338 to 1,549 s each on 16 vCPUs (AMD EPYC, Intel Xeon).", "relaxation of the lowest candidates by B3LYP-D4 in C-PCM water, in PySCF, 8 runs (29 atoms): 60 to 765 s each on 16 vCPUs (AMD EPYC, Intel Xeon).", "search by a learned potential (OrbMol-v2) plus a model of solvation, 6 runs (11 to 29 atoms): 90 to 1,818 s each on 16 vCPUs (AMD EPYC).", "vibrations by B3LYP-D4 in C-PCM water, in PySCF, 9 runs (29 atoms): 801 to 1,172 s each on 32 vCPUs (AMD EPYC, Intel Xeon).", "def2-TZVPD single points in PySCF, in four functionals in SMD water, and in ωB97M-V also in C-PCM and a vacuum, 12 runs (29 atoms): 743 to 1,376 s each on 8 vCPUs (AMD EPYC, Intel Xeon).", "relaxation of the lowest candidates by B3LYP-D4 in C-PCM water, in PySCF (16 atoms): 330 s on 8 vCPUs (AMD EPYC).", "vibrations by B3LYP-D4 in C-PCM water, in PySCF (16 atoms): 358 s on 16 vCPUs (Intel Xeon).", "relaxation of the lowest candidates by B3LYP-D4 in C-PCM water, in PySCF, 4 runs (4 to 13 atoms): 19 to 161 s each on 4 vCPUs (AMD EPYC, Intel Xeon).", "vibrations by B3LYP-D4 in C-PCM water, in PySCF, 4 runs (4 to 13 atoms): 13 to 250 s each on 4 vCPUs (AMD EPYC, Intel Xeon).", "search by a learned potential (OrbMol-v2) plus a model of solvation, 2 runs (4 to 9 atoms): 60 to 143 s each on 4 vCPUs (AMD EPYC).", "def2-TZVPD single points in PySCF, in four functionals in SMD water, and in ωB97M-V also in C-PCM and a vacuum, 5 runs (4 to 16 atoms): 22 to 539 s each on 4 vCPUs (AMD EPYC, Intel Xeon)."]}